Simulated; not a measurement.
{"material": "Hf0.5Zr0.5O2 with Ti on 6.25% of the cation sites, as a (111) film at -3% biaxial strain", "series": ["Hf0.5Zr0.5O2 with 2 X on cation sites, in a cell of 32 formula units, as a (111) film at -3% strain: the element X changes", "Hf0.5Zr0.5O2 with 2 Ti on cation sites, in a cell of 32 formula units, as a (111) film: the strain changes", "Fluorite oxides with 2 Ti on cation sites, in a cell of 32 formula units, as a (111) film at -3% strain: the host changes"], "method": "Plane-wave PAW DFT in our DFT code, with static nuclei, in a neutral periodic cell of 32 formula units, Hf15Zr15Ti2O64. Structures were searched with the learned potential PET-MAD, which also proposed the steps, and relaxed on r²SCAN+rVV10's forces at the k-point (¼, ¼, ¼). Values in r²SCAN, PBEsol and LDA are each relaxed again in that functional, on its own lattice, and HSE06's are single points on the r²SCAN+rVV10 structures. Energies, gaps and charges are taken on four k-points that include Γ, after a search for lower electronic states, which also tries spin in the main method, and in the others if the gap is narrow. A gap is between the last filled and the first empty level there, a defect's included. The smooth cutoff is centred at 570 eV, or 510 eV in HSE06. The film is a bulk cell with no surfaces, whose plane is held at this strain from the same composition's stress-free polar phase (positive is tensile). It can stretch and shear out of that plane. The polar phase's long axis is a, its polar and spacer layers alternate along b, and its polar axis is c. Space groups are those of the pure oxides. The starting state was tested for a plateau by relaxing its atoms further, towards 0.001 eV/Å, and then its cell if they moved, and any fall of over 0.5 meV per formula unit was kept. The reversed states and any minimum on a route weren't tested so. The cations are in one fixed quasi-random arrangement. Coordinations are Hoppe's effective ones, with their weighted bond lengths. The dopants' and vacancies' sites aren't searched again in the reversed state, so it can differ in energy. Uniform reversal is a climbing elastic band on which the rows of anions along c are held in step, as is the ions' net shift along a and b. The atoms are otherwise free. A barrier is its top over the starting state. That top wasn't tested for a second unstable direction, so a lower way may lie beside it. The polarisation is half the charge that a reversal moves along c, by Berry phases. Those phases, and the images' and the reversed state's energies, are at (¼, ¼, ¼). The steepest slope is the field along c at which the band's own path would run downhill throughout. Nothing is relaxed in a field, so it only estimates the intrinsic coercive field. Real films switch by nuclei and moving walls, at lower fields. The free path holds no atoms, and its barrier depends on the cell's size. It was searched with PET-MAD, on which its way between the saddles rests. The other methods have only the saddle that is highest in the main one.", "known_errors": ["The checks against measurements give mean differences, for r²SCAN+rVV10 unless another method is named. Our marks were set beforehand. A value's is in brackets, and changes between compositions or stresses have to be within 50% of their size, with 80% going the right way.", "The polarisation by the tetragonal route, against spontaneous ones inferred from Y-doped HfO2 films: 12% off on 3 values (mark 20%). This met our marks.", "That polarisation, against √3 times the remanent one of (111) HfO2 films with Ce, Y or Zr: 2.1 times as large on 5 values (mark 20%); the changes are 46% off; 2 of 2 go the right way. This missed our marks. A remanent value counts only the part of a film that is polar and switches.", "The steepest slope of a uniform reversal's energy against its polarisation, on the route where it's least, against the coercive fields along c of (111) HfO2 films with Ce, Y or Zr: 7.7 times as large on 5 values (mark 50%). This missed our marks. Films switch by nuclei and moving walls.", "Barriers have no measured values. Other dopants weren't checked, nor the effects of vacancies or strain.", "VASP's r²SCAN+rVV10 differs by 4% on 22 barriers (of 74 meV per formula unit on average).", "In undoped crystals, on 24 barriers (of 106 meV per formula unit on average), the differences from the RPA are 5% for r²SCAN+rVV10, 7% for r²SCAN, 5% for PBEsol, 9% for LDA and 12% for HSE06.", "The free path is searched twice, the second time harder, and the lower sound one is kept. ", "Our DFT code warns that the Berry phases' mesh is coarse, but 2×2×4 k-points changed 15 polarisations by 0.3% at most.", "Another quasi-random arrangement of the dopants changed 48 uniform barriers by 11% on average, and 37 meV per formula unit at most."], "doubts": ["Some of these results are doubtful; see the notes after them."], "starting_state": {"r²SCAN+rVV10": {"a_b_c_A": [5.169, 4.968, 4.999], "angles_deg": [87.7, 87.9, 87.9], "volume_per_cation_site_A3": 32.03, "by_element": {"Ti": {"coordination": 6.3, "bond_A": 2.011, "bader_charge_e": 2.35}, "Hf": {"coordination": 6.8, "bond_A": 2.108, "bader_charge_e": 2.72}, "Zr": {"coordination": 6.7, "bond_A": 2.12, "bader_charge_e": 2.68}, "O": {"coordination": 3.4, "bond_A": 2.105, "bader_charge_e": -1.34}}, "mean_anion_shifts_from_fluorite_A": {"tetragonal_along_a": 0.351, "polar_along_c": 0.308, "antipolar_along_c": 0.301}, "mean_stress_in_the_plane_GPa": -13.5}, "gap_eV": {"r²SCAN+rVV10": 3.5, "HSE06": 4.78}}, "uniform_reversal": {"by the tetragonal structure": {"motion": "The threefold oxygens go back through their fluorite sites, and the same layers end polar.", "barrier_meV_per_formula_unit": {"r²SCAN+rVV10": 31.5, "HSE06": 17.7}, "HSE06_along_the_band": {"about": "The r²SCAN+rVV10 top is image 3, where the start is 0. HSE06 was run on each inner image whose r²SCAN+rVV10 energy over the start is positive and exceeds 80% of HSE06's at that top, and its highest counts as its top. Its own path wasn't relaxed.", "energy_by_image_meV_per_formula_unit": {"2": 12.7, "3": 17.7, "4": 3.8, "9": 2.4, "10": 0.9}}, "polarisation_uC_per_cm2": {"r²SCAN+rVV10": 60.0, "r²SCAN": 57.1, "PBEsol": 60.1, "LDA": 63.2}, "steepest_slope_as_a_field_there_and_back_MV_per_cm": {"r²SCAN+rVV10": [8.9, 9.6], "r²SCAN": [10.6, 10.5], "PBEsol": [10.7, 10.7], "LDA": [9.8, 8.5]}, "reversed_state's_energy_meV_per_formula_unit": {"r²SCAN+rVV10": -2.1, "r²SCAN": -3.1, "PBEsol": -2.2, "LDA": -1.4}, "r²SCAN+rVV10": {"band": "It began as a straight one by the undistorted tetragonal structure, since a band by way of the relaxed tetragonal minimum was higher.", "note": "A structure on the way lies below both polar states, so they're only metastable against it.", "polarisation_normal_to_the_film_uC_per_cm2": 36.2, "anions'_mean_travel_against_the_cations_A": 0.607, "effective_charge_of_an_anion_over_that_travel_e": -1.98, "images": {"charge_switched_uC_per_cm2": [0.0, 7.9, 17.2, 28.8, 42.8, 57.2, 62.3, 63.2, 77.5, 91.7, 103.2, 112.1, 120.0], "energy_meV_per_formula_unit": [0.0, 7.2, 23.3, 31.7, 19.6, -5.8, -8.4, -7.1, 10.1, 21.1, 15.6, 3.7, -2.1], "largest_force_left_eV_per_A": 0.04}}, "top": {"r²SCAN+rVV10": {"a_b_c_A": [5.223, 5.009, 5.044], "angles_deg": [86.8, 86.9, 86.9], "volume_per_cation_site_A3": 32.85, "by_element": {"Ti": {"coordination": 5.3, "bond_A": 1.958, "bader_charge_e": 2.35}, "Hf": {"coordination": 6.3, "bond_A": 2.099, "bader_charge_e": 2.72}, "Zr": {"coordination": 6.3, "bond_A": 2.116, "bader_charge_e": 2.69}, "O": {"coordination": 3.1, "bond_A": 2.097, "bader_charge_e": -1.34}}, "mean_anion_shifts_from_fluorite_A": {"tetragonal_along_a": 0.334, "polar_along_c": 0.161, "antipolar_along_c": 0.144}, "mean_stress_in_the_plane_GPa": -9.4}, "gap_eV": {"r²SCAN+rVV10": 3.33, "HSE06": 4.6}}}, "with the layers changing roles": {"motion": "The spacer layers turn polar as the polar ones turn into spacers. Halfway is the Pbcn structure, or the tetragonal one where the antipolar shift vanishes.", "barrier_meV_per_formula_unit": {"r²SCAN+rVV10": 31.3, "r²SCAN": 24.2, "PBEsol": 28.2, "LDA": 32.9, "HSE06": 16.8}, "HSE06_along_the_band": {"about": "The r²SCAN+rVV10 top is image 10, where the start is 0. HSE06 was run on each inner image whose r²SCAN+rVV10 energy over the start is positive and exceeds 80% of HSE06's at that top, and its highest counts as its top. Its own path wasn't relaxed.", "energy_by_image_meV_per_formula_unit": {"1": 6.9, "2": 16.8, "3": 9.1, "9": 9.2, "10": 16.6, "11": 6.8}}, "polarisation_uC_per_cm2": {"r²SCAN+rVV10": 60.8, "r²SCAN": 58.4, "PBEsol": 61.2, "LDA": 63.7}, "steepest_slope_as_a_field_there_and_back_MV_per_cm": {"r²SCAN+rVV10": [9.5, 9.3], "r²SCAN": [11.0, 11.0], "PBEsol": [10.9, 10.8], "LDA": [9.1, 9.2]}, "reversed_state's_energy_meV_per_formula_unit": {"r²SCAN+rVV10": -0.4, "r²SCAN": -0.3, "PBEsol": -0.3, "LDA": -0.5}, "antipolar_shift_near_halfway_A": {"r²SCAN+rVV10": 0.01, "r²SCAN": 0.01, "PBEsol": 0.01, "LDA": 0.01}, "r²SCAN+rVV10": {"note": "A structure on the way lies below both polar states, so they're only metastable against it.", "polarisation_normal_to_the_film_uC_per_cm2": 36.7, "anions'_mean_travel_against_the_cations_A": 0.616, "effective_charge_of_an_anion_over_that_travel_e": -1.97, "images": {"charge_switched_uC_per_cm2": [0.0, 12.9, 29.3, 39.0, 49.7, 57.6, 59.5, 63.0, 70.9, 81.8, 91.7, 108.5, 121.6], "energy_meV_per_formula_unit": [0.0, 15.6, 31.2, 25.2, 8.0, -6.0, -8.8, -5.7, 8.9, 26.0, 31.5, 15.5, -0.4], "largest_force_left_eV_per_A": 0.03}}, "top": {"r²SCAN+rVV10": {"a_b_c_A": [5.232, 5.004, 5.049], "angles_deg": [86.8, 86.7, 86.9], "volume_per_cation_site_A3": 32.89, "by_element": {"Ti": {"coordination": 5.2, "bond_A": 1.957, "bader_charge_e": 2.35}, "Hf": {"coordination": 6.3, "bond_A": 2.099, "bader_charge_e": 2.73}, "Zr": {"coordination": 6.3, "bond_A": 2.113, "bader_charge_e": 2.69}, "O": {"coordination": 3.1, "bond_A": 2.097, "bader_charge_e": -1.34}}, "mean_anion_shifts_from_fluorite_A": {"tetragonal_along_a": 0.337, "polar_along_c": -0.155, "antipolar_along_c": 0.15}, "mean_stress_in_the_plane_GPa": -9.3}, "gap_eV": {"r²SCAN+rVV10": 3.35, "HSE06": 4.62}}}, "across the cation planes": {"motion": "The threefold oxygens go on through a plane of cations, by the Pbcm structure. That moves charge the opposite way to the other two routes.", "barrier_meV_per_formula_unit": {"r²SCAN+rVV10": 103.8, "r²SCAN": 118.0, "PBEsol": 107.3, "LDA": 101.0, "HSE06": 130.8}, "polarisation_uC_per_cm2": {"r²SCAN+rVV10": 64.7, "r²SCAN": 67.1, "PBEsol": 64.9, "LDA": 64.2}, "steepest_slope_as_a_field_there_and_back_MV_per_cm": {"r²SCAN+rVV10": [13.2, 12.6], "r²SCAN": [14.6, 13.7], "PBEsol": [14.7, 13.5], "LDA": [14.8, 13.6]}, "reversed_state's_energy_meV_per_formula_unit": {"r²SCAN+rVV10": -3.6, "r²SCAN": -4.2, "PBEsol": -3.5, "LDA": -3.4}, "r²SCAN+rVV10": {"polarisation_normal_to_the_film_uC_per_cm2": 39.1, "anions'_mean_travel_against_the_cations_A": 0.64, "effective_charge_of_an_anion_over_that_travel_e": -2.02, "images": {"charge_switched_uC_per_cm2": [0.0, 8.1, 18.7, 31.5, 46.1, 62.3, 81.3, 97.8, 111.2, 121.6, 129.5], "energy_meV_per_formula_unit": [0.0, 6.8, 29.9, 63.4, 92.7, 104.1, 90.8, 58.0, 24.4, 2.8, -3.6], "largest_force_left_eV_per_A": 0.05}}, "top": {"r²SCAN+rVV10": {"a_b_c_A": [5.177, 4.941, 4.936], "angles_deg": [88.7, 88.5, 88.1], "volume_per_cation_site_A3": 31.54, "by_element": {"Ti": {"coordination": 5.5, "bond_A": 1.963, "bader_charge_e": 2.34}, "Hf": {"coordination": 6.3, "bond_A": 2.102, "bader_charge_e": 2.71}, "Zr": {"coordination": 6.3, "bond_A": 2.115, "bader_charge_e": 2.67}, "O": {"coordination": 3.1, "bond_A": 2.087, "bader_charge_e": -1.33}}, "mean_anion_shifts_from_fluorite_A": {"tetragonal_along_a": 0.377, "polar_along_c": 0.609, "antipolar_along_c": 0.61}, "mean_stress_in_the_plane_GPa": -10.1}, "gap_eV": {"r²SCAN+rVV10": 3.53, "HSE06": 4.8}}}}, "easiest_uniform_route": {"r²SCAN+rVV10": "with the layers changing roles or by the tetragonal structure (within 2 meV)", "LDA": "by the tetragonal structure or with the layers changing roles (within 2 meV)", "HSE06": "with the layers changing roles or by the tetragonal structure (within 2 meV)"}, "lowest_free_path_found": {"search": "PET-MAD relaxed 14 paths, towards 3 reversed states. The one that was kept, by its r²SCAN+rVV10 top, began as the route across the cation planes, taken by single rows of oxygen. It has 5 high summits in PET-MAD, of which r²SCAN+rVV10 refined 1.", "barrier_meV_per_formula_unit": {"r²SCAN+rVV10": 15.3, "r²SCAN": 17.7, "PBEsol": 15.3, "LDA": 15.0}, "PET-MAD": {"deepest_well_on_the_way_under_both_polar_states_meV_per_formula_unit": 22}, "r²SCAN+rVV10": {"barrier_eV_per_cell": 0.49, "barrier_over_the_lowest_uniform_one": 0.49, "rows_of_oxygen_at_the_top": {"under a fifth of the way": 7, "on their way": 1, "over four fifths of the way": 0}}, "top": {"r²SCAN+rVV10": {"a_b_c_A": [5.162, 4.971, 5.005], "angles_deg": [87.6, 88.0, 88.0], "volume_per_cation_site_A3": 32.04, "by_element": {"Ti": {"coordination": 6.3, "bond_A": 2.011, "bader_charge_e": 2.35}, "Hf": {"coordination": 6.7, "bond_A": 2.109, "bader_charge_e": 2.72}, "Zr": {"coordination": 6.6, "bond_A": 2.119, "bader_charge_e": 2.68}, "O": {"coordination": 3.3, "bond_A": 2.103, "bader_charge_e": -1.34}}, "mean_anion_shifts_from_fluorite_A": {"tetragonal_along_a": 0.354, "polar_along_c": 0.369, "antipolar_along_c": 0.368}, "mean_stress_in_the_plane_GPa": -11.9}, "gap_eV": {"r²SCAN+rVV10": 3.53, "HSE06": 4.81}}}, "changes": {"from": "Hf0.5Zr0.5O2 with Ti on 6.25% of the cation sites, as a (111) film at 0% biaxial strain", "the barrier to uniform reversal by the tetragonal structure, in meV per formula unit": {"r²SCAN+rVV10": -25.8, "HSE06": -32.1, "methods_agree_on_the_sign": "yes"}, "the barrier to uniform reversal with the layers changing roles, in meV per formula unit": "Not compared, as the two cases' bands pass by different structures halfway.", "the barrier to uniform reversal across the cation planes, in meV per formula unit": {"r²SCAN+rVV10": -34.3, "r²SCAN": -33.3, "PBEsol": -33.0, "LDA": -36.9, "HSE06": -36.3, "methods_agree_on_the_sign": "yes"}, "the barrier on the lowest free path found, in meV per formula unit": {"r²SCAN+rVV10": -31.8, "r²SCAN": -25.7, "PBEsol": -31.1, "LDA": -32.7, "HSE06": -21.2, "methods_agree_on_the_sign": "yes", "note": "The two paths lead to different reversed states, by different routes, which the methods can rank differently."}, "the polarisation that reverses by the tetragonal structure, in μC/cm²": {"r²SCAN+rVV10": 6.5, "r²SCAN": 6.5, "PBEsol": 5.7, "LDA": 5.9, "methods_agree_on_the_sign": "yes"}, "the polarisation that reverses across the cation planes, in μC/cm²": {"r²SCAN+rVV10": -3.7, "r²SCAN": -3.5, "PBEsol": -3.0, "LDA": -2.8, "methods_agree_on_the_sign": "yes"}}, "r²SCAN+rVV10_structure_at_the_top_with_the_layers_changing_roles": {"cell_A": [[10.457, 0.263, 0.294], [0.286, 9.999, 0.294], [0.286, 0.263, 10.09]], "fractional_positions": {"Ti": "0.0038 0.9824 0.0227; 0.2368 0.5124 0.2873", "Hf": "0.0115 0.9906 0.5311; 0.9858 0.2525 0.7781; 0.0128 0.4886 0.5262; 0.9894 0.7538 0.2728; 0.2668 0.2623 0.5361; 0.2641 0.7596 0.5357; 0.4840 0.2536 0.2770; 0.4842 0.2566 0.7795; 0.5084 0.4926 0.0336; 0.5138 0.4886 0.5299; 0.4853 0.7498 0.2752; 0.7402 0.0051 0.7819; 0.7571 0.2553 0.0339; 0.7689 0.2589 0.5352; 0.7600 0.7587 0.0371", "Zr": "0.9902 0.2401 0.2600; 0.0019 0.4903 0.0257; 0.9871 0.7541 0.7774; 0.2413 0.0075 0.2829; 0.2414 0.0053 0.7840; 0.2595 0.2708 0.0402; 0.2437 0.5055 0.7813; 0.2603 0.7635 0.0375; 0.5081 0.9917 0.0319; 0.5093 0.9930 0.5285; 0.4862 0.7543 0.7772; 0.7458 0.0018 0.2827; 0.7498 0.5028 0.2830; 0.7413 0.5013 0.7831; 0.7650 0.7603 0.5368", "O": "0.1576 0.1238 0.1323; 0.0819 0.1093 0.3789; 0.1682 0.1035 0.6184; 0.0691 0.0980 0.8798; 0.1045 0.3749 0.1560; 0.1632 0.3789 0.4034; 0.1105 0.3583 0.6530; 0.1412 0.3642 0.9022; 0.1668 0.6159 0.1381; 0.0814 0.6060 0.3719; 0.1663 0.6038 0.6187; 0.0821 0.6078 0.8771; 0.1008 0.8802 0.1518; 0.1479 0.8642 0.4042; 0.1123 0.8618 0.6565; 0.1397 0.8661 0.9085; 0.4118 0.1485 0.1272; 0.3313 0.1436 0.3802; 0.4174 0.1437 0.6315; 0.3205 0.1543 0.8756; 0.3508 0.4012 0.1608; 0.4066 0.3818 0.4090; 0.3599 0.3876 0.6536; 0.3944 0.3925 0.9056; 0.4221 0.6530 0.1201; 0.3242 0.6386 0.3714; 0.4152 0.6407 0.6281; 0.3244 0.6512 0.8767; 0.3544 0.8911 0.1541; 0.3974 0.8805 0.4047; 0.3566 0.8865 0.6532; 0.3937 0.8915 0.9030; 0.6618 0.1018 0.1225; 0.5827 0.1101 0.3751; 0.6688 0.1052 0.6207; 0.5763 0.1059 0.8745; 0.6063 0.3594 0.1552; 0.6555 0.3686 0.4075; 0.6121 0.3608 0.6572; 0.6414 0.3639 0.9060; 0.6672 0.6002 0.1211; 0.5817 0.6073 0.3749; 0.6656 0.6056 0.6232; 0.5791 0.6058 0.8760; 0.6082 0.8591 0.1567; 0.6489 0.8669 0.4059; 0.6100 0.8652 0.6567; 0.6460 0.8652 0.9058; 0.9134 0.1252 0.1189; 0.8316 0.1442 0.3762; 0.9189 0.1404 0.6314; 0.8200 0.1527 0.8700; 0.8539 0.3751 0.1529; 0.9080 0.3805 0.4018; 0.8603 0.3863 0.6536; 0.8919 0.3850 0.9049; 0.9135 0.6380 0.1304; 0.8319 0.6477 0.3755; 0.9192 0.6417 0.6267; 0.8287 0.6471 0.8767; 0.8561 0.8798 0.1538; 0.9011 0.8860 0.4048; 0.8590 0.8875 0.6566; 0.8959 0.8910 0.9097"}}, "notes_on_the_results": {"doubts": ["In PET-MAD the free path passes through a structure 22 meV per formula unit below both polar states. The barrier that is given counts from the start, and the climb out of that structure is larger."]}, "run_times": ["tighter r²SCAN+rVV10 relaxations of the phases in our DFT code, 5 runs (96 atoms): 68 to 141 s each on 8 vCPUs (Intel Xeon).", "one route's r²SCAN+rVV10 relaxations and elastic bands in our DFT code, with starts and steps from PET-MAD, 4 runs (96 atoms): 569 to 2,311 s each on 8 vCPUs (Intel Xeon).", "a search for paths with PET-MAD, and its r²SCAN+rVV10 saddles in our DFT code, 2 runs (96 atoms): 1,431 to 1,866 s each on 16 vCPUs (Intel Xeon).", "r²SCAN+rVV10 single points in our DFT code, with a search for lower electronic states and Bader charges (96 atoms): 3,002 s on 8 vCPUs (Intel Xeon).", "the phases, bands and saddle relaxed again in r²SCAN, in our DFT code, with steps from PET-MAD (96 atoms): 2,873 s on 8 vCPUs (Intel Xeon).", "tighter r²SCAN relaxations of the phases in our DFT code (96 atoms): 370 s on 8 vCPUs (Intel Xeon).", "r²SCAN single points in our DFT code, with a search for lower electronic states (96 atoms): 1,228 s on 8 vCPUs (Intel Xeon).", "the phases, bands and saddle relaxed again in PBEsol, in our DFT code, with steps from PET-MAD (96 atoms): 1,070 s on 8 vCPUs (AMD EPYC).", "tighter PBEsol relaxations of the phases in our DFT code (96 atoms): 668 s on 8 vCPUs (Intel Xeon).", "PBEsol single points in our DFT code, with a search for lower electronic states (96 atoms): 218 s on 8 vCPUs (Intel Xeon).", "the phases, bands and saddle relaxed again in LDA, in our DFT code, with steps from PET-MAD (96 atoms): 1,858 s on 8 vCPUs (Intel Xeon).", "tighter LDA relaxations of the phases in our DFT code (96 atoms): 270 s on 8 vCPUs (Intel Xeon).", "LDA single points in our DFT code, with a search for lower electronic states (96 atoms): 157 s on 8 vCPUs (AMD EPYC).", "HSE06 single points in our DFT code, with a search for lower electronic states (96 atoms): 4,856 s on 16 vCPUs (Intel Xeon).", "r²SCAN+rVV10 single points in our DFT code, with a search for lower electronic states and Berry phases (96 atoms): 3,429 s on 8 vCPUs (Intel Xeon).", "r²SCAN single points in our DFT code, with a search for lower electronic states and Berry phases (96 atoms): 2,988 s on 8 vCPUs (Intel Xeon).", "PBEsol single points in our DFT code, with a search for lower electronic states and Berry phases (96 atoms): 665 s on 8 vCPUs (Intel Xeon).", "LDA single points in our DFT code, with a search for lower electronic states and Berry phases (96 atoms): 1,256 s on 8 vCPUs (Intel Xeon).", "HSE06 single points in our DFT code, with a search for lower electronic states, 2 runs (96 atoms): 42 to 58 s each on one H100."]}